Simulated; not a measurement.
{"formula": "Ba2Pd6BAs", "space_group": "R-3m", "property": "plasma frequency and Fermi velocity", "method": {"name": "r²SCAN", "program": "The DFT code and BoltzTraP2 26.3.1", "known_error": "In our tests on 28 metals, its plasma frequencies missed the measured ones by 13% in the median and were mostly too high, most of all in the magnets Fe and FeSn, at 1.7 and 2.6 times the measured."}, "notes": ["BoltzTraP2 interpolated the bands from 280 irreducible k-points. The sums over the Fermi surface are at 300 K, without spin–orbit coupling. The plasma frequency is Drude's, unscreened. All electrons are taken to have one mean free path λ, which isn't calculated. Correlations that make electrons heavier are left out."], "structure": {"cell": {"a": 6.04, "c": 18.562}, "sites": [["Ba", "6c", 0, 0, 0.2205], ["Pd", "18h", 0.1572, 0.8428, 0.6096], ["B", "3a", 0, 0, 0], ["As", "3b", 0, 0, 0.5]], "relaxed_in": "r²SCAN", "starting_structure": "a calculated one from the Alexandria database"}, "values": {"plasma_frequency_eV": 2.45, "rms_fermi_velocity_1e5_m_per_s": 3.22, "resistivity_times_mean_free_path_1e-16_ohm_m2": 29.1}, "ground_state": {"method": "r²SCAN", "program": "dft", "energy_above_hull_meV_per_atom": 50, "magnetic_order": "none"}, "notes_on_the_results": {"notes": ["On their own k-mesh, these sums have 0.43 states per eV and atom at the Fermi level.", "The resistivity times λ is 29.6 × 10⁻¹⁶ Ω m² in the ab plane and 28.0 along c, with a harmonic mean of 29.1."]}, "run_times": {"this_property": ["r²SCAN single point with band energies (10 atoms, 245 k-points, bands at 49 k-points): 25 s on 4 vCPUs (AMD EPYC).", "r²SCAN single point with band energies, 4 runs (10 atoms, 245 k-points): from 16 s (bands at 146 k-points) to 21 s (bands at 320 k-points) on 16 vCPUs (AMD EPYC), summing to 71 s.", "BoltzTraP2, band interpolation and Boltzmann transport, 3 runs (10 atoms, 5 bands): from 4 s (49 irreducible k-points) to 4 s (280 irreducible k-points) on 4 vCPUs (AMD EPYC), summing to 12 s.", "Together these used 21 vCPU-minutes."]}}